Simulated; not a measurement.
{"formula": "Ba2MgGa2P4", "space_group": "C2/m", "property": "point defect", "of": {"defect": "P vacancy", "site": ["P", "4i", 0.4794, 0, 0.2307]}, "method": {"name": "HSE06 supercell at one k-point, with the atoms held where r²SCAN left them after a search in PBEsol, and corrected for its size", "program": "VASP 6.6.1, with our DFT code for the band gap and the permittivities, and pydefect 0.10.1 for the correction", "known_error": "Seven anion vacancies' levels were 0.5 eV from measured ones on average."}, "caution": "Some of these results are doubtful; see the notes after them.", "structure": {"cell": {"a": 15.57, "b": 3.944, "c": 7.37, "beta": 108.85}, "sites": [["Ba", "4i", 0.1223, 0, 0.5443], ["Mg", "2a", 0, 0, 0], ["Ga", "4i", 0.3335, 0, 0.0152], ["P", "4i", 0.214, 0, 0.1839], ["P", "4i", 0.4794, 0, 0.2307]], "relaxed_in": "r²SCAN", "starting_structure": "a calculated one from the Alexandria database"}, "values": {"host_band_gap_eV": 0.91, "stable_charges": null, "transition_levels": [{"charges": "+3/+1", "above_valence_band_eV": 0.32, "below_conduction_band_eV": 0.59}, {"charges": "+1/0", "above_valence_band_eV": null, "below_conduction_band_eV": null}]}, "ground_state": {"method": "r²SCAN", "program": "our DFT code", "energy_above_hull_meV_per_atom": 72, "magnetic_order": "none"}, "notes_on_the_results": {"notes": ["Charges from +3 to +1 were calculated, in a supercell of 54 atoms whose images lie 10.6 Å apart. There, at one mean-value k-point, away from Γ, VASP relaxed eight defect structures with PBEsol, and then, with r²SCAN, the best at each charge that the defect held. A relaxation stops, often at its first step in the second functional, once it is predicted to gain under 4 meV more in the first or 8 meV in the second, and that gain is counted. One that runs out of steps may have up to 50 meV left. The size correction (after Kumagai and Oba) uses a static permittivity of 18 to 36 by axis. Of two sites it is on the one that is lowest at a charge of +3, by 1.32 eV in PBEsol. Its other charges were started only there, and on another site its levels may differ.", "VASP then ran HSE06 on two of the defect's structures and on the perfect cell, with the atoms held. Those are the states that were stable in r²SCAN or might become so, and the hybrid hasn't tested any other charge. The valence-band top is the perfect cell's highest level, moved by r²SCAN's step from its k-point to the true top, and the gap of 0.9 eV is HSE06's by our DFT code.", "The study in r²SCAN has these doubts. No charge more negative than +1 was calculated. The defect may rearrange again to take more carriers, so which of those are stable isn't known. The hybrid ran only on its structures, so a level beside a charge of 0 isn't settled here either.", "As the Fermi level rises through the gap, the defect's charge seems to go from +3 to +1, then 0. (+3/+1) lies 0.32 eV above the valence-band top and 0.59 eV below the conduction-band bottom. It takes more than one electron at once, and there the charge +2 lies at most 0.32 eV higher (which is what a free hole adds to the charge of +1), so the size of any negative U isn't known. (+1/0) is shallow: no supercell had that charge, and a hydrogen-like model with a calculated band mass of 0.45 free-electron masses binds it by roughly 0.011 eV. No negative state was found to be stable in the gap.", "Counting from the valence-band top, the study from r²SCAN's energies, in the same gap, has (+3/+1) at 0.32 eV; (+1/0) shallow, about 0.011 eV from the conduction-band bottom by a hydrogen-like model. Not all of that study's levels are settled.", "At a charge of +3, its nearest Ga (at first 2.31 Å away) moves about 0.4 Å inwards, and its 2 nearest Mg (at first 2.69 Å away) move about 0.25 Å outwards, and two P have formed a bond of 2.33 Å. At a charge of +1, its nearest Ga (at first 2.31 Å away) moves about 0.4 Å inwards, and its 2 nearest Mg (at first 2.69 Å away) move about 0.25 Å outwards.", "No run was made at a charge of 0, so a deeper state there isn't ruled out. No run was made at a negative charge, since the search stops where PBEsol shows no level of the defect's own for more electrons, so such a state isn't ruled out.", "The remaining notes are on the crystal's structure and ground state.", "At its size, the gap in r²SCAN is typically 20 to 40% too narrow, by our tests, and can be under half the real one."]}, "run_times": {"this_property": ["Our DFT code, r²SCAN single point (9 atoms, 48 k-points): 11 s on 4 vCPUs (AMD EPYC).", "Our DFT code, HSE06 single point with band energies (9 atoms, 80 k-points, bands at 5 k-points): 2.4 min on 16 vCPUs (AMD EPYC).", "Our DFT code, r²SCAN single point with band energies (9 atoms, 96 k-points, bands at 4 k-points): 13 s on 4 vCPUs (AMD EPYC).", "Our DFT code, r²SCAN DFPT Γ-point phonons, permittivity and Born charges with their ground state (9 atoms, 135 k-points, 450-point k-mesh for the density and further k-points of its own for the field's response): 72 s on 16 vCPUs (AMD EPYC).", "pydefect, finite-size charge corrections, 12 runs: 2 s each on 4 vCPUs, summing to 24 s.", "Its runs, timed or not, include those on the perfect crystal, and the semilocal search for the defect's structures."]}}